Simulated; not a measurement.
{"formula": "C10H8CuN2O6V2", "space_group": "P-1", "property": "relaxed structure and formation energy", "method": {"name": "r²SCAN+rVV10", "program": "dft", "known_error": "On molecular and organic crystals with hydrogen in our tests, none with a Hubbard U, it put 14 formation energies 0.1 eV per atom below their measured enthalpies, and made volumes 5% too small, on average. Its competing phases and elements may have used any of our builds. Put on one zero, their energies agreed within 0.13 meV per atom in nine of ten, but about one magnetic run in fifty ended in another state."}, "notes": ["The hull is built from a list of measured and predicted phases of these elements, in the same method. Most of those were relaxed by a learned potential and then loosely by DFT, which in a few left the potential's cell as it was.", "In our tests the cohesive energies of 22 transition metals missed by 0.4 eV per atom on average, and a compound carries its elements' errors in proportion.", "The formation energy leaves out zero-point energy, which matters with so much hydrogen.", "An organic compound can lie far above the hull and still keep, since its bonds change only over high barriers.", "The groups are judged by their atoms' distances, and leave out bonds to metals.", "A label such as N1 counts that element's sites, in the structure's order.", "Our list of phases has no other structure of this formula, so none was compared.", "r²SCAN binds monovalent Cu in oxides too weakly against divalent Cu and the metal, by about 0.1 eV for each Cu atom in our test against measurement. So it makes Cu₂O unstable against CuO and Cu, though the real one is stable.", "Without a U, the gap in r²SCAN+rVV10 of a compound with moments on an open d shell can be several times too narrow.", "r²SCAN+rVV10 can choose the wrong magnetic order, or give one to a crystal that really has none."], "caution": "Some of these results are doubtful; see the notes after them.", "values": {"formation_energy_eV_per_atom": -0.666, "energy_above_hull_meV_per_atom": 198, "cohesive_energy_eV_per_atom": 5.37, "band_gap_eV": 1.5, "gap_is_direct": true, "least_direct_gap_eV": 1.5, "density_g_per_cm3": 2.32, "volume_Å3_per_atom": 10.31, "magnetic_order": "ferromagnetic", "kind_of_order_is_decided_in_this_method": false, "net_moment_μB_per_formula_unit": 1.0, "covalent_groups_of_non_metals_per_formula_unit": {"C10H8N2": 1}, "dimensions_of_bonding": 2, "is_polar": false, "nearest_neighbours_Å": {"H–C": 1.08, "N–C": 1.33, "V–O": 1.61, "Cu–O": 1.9}, "neighbours": {"N1 and N2": "2 C at 1.33 to 1.35 Å (119 to 120° apart) and 1 Cu at 1.96 to 2.01 Å", "H1, H2, H3, H4, H5, H6, H7 and H8": "1 C at 1.08 to 1.09 Å", "Cu": "3 O (1 at 1.90, 1 at 1.96 and 1 at 2.16 Å) and 2 N at 1.96 and 2.01 Å", "V1 and V2": "4 O at 1.61 to 1.79 Å [VO₄ tetrahedron, uneven bonds]", "C1 and C4": "1 N at 1.35 Å and 2 C at 1.39 to 1.46 Å", "C2, C3, C5, C8, C9 and C10": "1 H at 1.08 Å and 2 C at 1.38 to 1.39 Å (C–C–C 118 to 120°)", "C6 and C7": "1 H at 1.08 to 1.09 Å, 1 N at 1.33 to 1.34 Å and 1 C at 1.38 to 1.39 Å (N–C–C 122°)", "O1 and O2": "1 V at 1.65 to 1.66 Å and 1 Cu at 1.96 to 2.16 Å (V–O–Cu 126 to 157°)", "O3 and O6": "2 V at 1.78 to 1.79 Å (136 to 160° apart)", "O4": "1 V at 1.67 Å and 1 Cu at 1.90 Å (V–O–Cu 153°)", "O5": "1 V at 1.61 Å"}, "shortest_distances_of_other_pairs_Å": {"V–V": 3.31, "Cu–V": 3.4}, "lowest_mixture_of_other_formulas": [{"formula": "C", "share_of_atoms": 0.322}, {"formula": "NH4CH2O2N", "space_group": "Ibam", "share_of_atoms": 0.253, "formation_energy_eV_per_atom": -0.731, "structure_is_from": "the Materials Project"}, {"formula": "V3O5(OH)", "space_group": "P2_1/c", "share_of_atoms": 0.23, "formation_energy_eV_per_atom": -2.485, "structure_is_by_analogy": true}, {"formula": "NH3·H2O", "space_group": "Pbca", "share_of_atoms": 0.161, "formation_energy_eV_per_atom": -0.675}, {"formula": "Cu", "share_of_atoms": 0.035}], "energy_above_that_mixture_meV_per_atom": 198}, "structure": {"cell": {"a": 7.877, "b": 8.06, "c": 10.194, "alpha": 72.03, "beta": 85.17, "gamma": 76.37}, "sites": [["N", "2i", 0.0969, 0.2638, 0.0739], ["N", "2i", 0.12, 0.9119, 0.77], ["H", "2i", 0.0917, 0.4168, 0.6765], ["H", "2i", 0.1279, 0.7468, 0.1887], ["H", "2i", 0.1834, 0.0488, 0.5723], ["H", "2i", 0.317, 0.4794, 0.8059], ["H", "2i", 0.3109, 0.3746, 0.0616], ["H", "2i", 0.3398, 0.8202, 0.061], ["H", "2i", 0.4596, 0.0976, 0.6426], ["H", "2i", 0.459, 0.0218, 0.1111], ["Cu", "2i", 0.0795, 0.1624, 0.2794], ["V", "2i", 0.2344, 0.7316, 0.4709], ["V", "2i", 0.372, 0.3861, 0.3484], ["C", "2i", 0.0276, 0.766, 0.994], ["C", "2i", 0.0307, 0.7153, 0.137], ["C", "2i", 0.0931, 0.3746, 0.7883], ["C", "2i", 0.1566, 0.8542, 0.9054], ["C", "2i", 0.2173, 0.4099, 0.8588], ["C", "2i", 0.2163, 0.3505, 0.0021], ["C", "2i", 0.2237, 0.0006, 0.6789], ["C", "2i", 0.3082, 0.8762, 0.9526], ["C", "2i", 0.3753, 0.0294, 0.7189], ["C", "2i", 0.4192, 0.963, 0.8572], ["O", "2i", 0.0573, 0.7854, 0.5622], ["O", "2i", 0.2295, 0.89, 0.3227], ["O", "2i", 0.2358, 0.5239, 0.4421], ["O", "2i", 0.2701, 0.2328, 0.3334], ["O", "2i", 0.4117, 0.51, 0.1965], ["O", "2i", 0.4269, 0.7117, 0.5595]], "relaxed_in": "r²SCAN+rVV10", "before_relaxation": {"source": "a measured one from the Crystallography Open Database", "space_group": "P-1", "cell": {"a": 8.102, "b": 8.312, "c": 10.35, "alpha": 72.33, "beta": 84.56, "gamma": 77.88}, "sites": [["N", "2i", 0.09, 0.259, 0.0777], ["N", "2i", 0.1206, 0.93, 0.768], ["H", "2i", 0.0811, 0.4107, 0.702], ["H", "2i", 0.1213, 0.7406, 0.1722], ["H", "2i", 0.1999, 0.066, 0.5909], ["H", "2i", 0.2869, 0.4667, 0.8152], ["H", "2i", 0.2903, 0.3671, 0.0489], ["H", "2i", 0.339, 0.8225, 0.0372], ["H", "2i", 0.4508, 0.0962, 0.6591], ["H", "2i", 0.4763, 0.029, 0.116], ["Cu", "2i", 0.0922, 0.1424, 0.2866], ["V", "2i", 0.2388, 0.7287, 0.4774], ["V", "2i", 0.3768, 0.39, 0.35], ["C", "2i", 0.0325, 0.7697, 0.988], ["C", "2i", 0.038, 0.7165, 0.1289], ["C", "2i", 0.0828, 0.3731, 0.7963], ["C", "2i", 0.1603, 0.861, 0.8997], ["C", "2i", 0.2057, 0.4056, 0.8636], ["C", "2i", 0.2065, 0.3461, 0.0041], ["C", "2i", 0.2282, 0.0166, 0.6813], ["C", "2i", 0.3122, 0.873, 0.9466], ["C", "2i", 0.3791, 0.0351, 0.7214], ["C", "2i", 0.4219, 0.9614, 0.8552], ["O", "2i", 0.0705, 0.7685, 0.5748], ["O", "2i", 0.2286, 0.8942, 0.3363], ["O", "2i", 0.2425, 0.5317, 0.4394], ["O", "2i", 0.2741, 0.2421, 0.3367], ["O", "2i", 0.4198, 0.5062, 0.1993], ["O", "2i", 0.4278, 0.7084, 0.5595]]}}, "measured": ["Measured at 298 K: a = 8.102 Å, b = 8.312 Å, c = 10.350 Å, α = 72.33°, β = 84.56° and γ = 77.88° (Zhang et al., Acta Crystallographica E, 2008; COD 2217558). The relaxed volume is 7.8% smaller. In the measured cell, the relaxed fractional coordinates put every atom but H within 0.19 Å of its measured place, and every H within 0.33 Å. A measured place of H is often rough, above all where it was found with X-rays, which hardly see H and put it too near the atom that it is bonded to."], "notes_on_the_results": {"notes": ["DFT reaches this structure both by itself and after a learned potential has taken the relaxation's first steps. No distortion of lower symmetry was looked for, except any that an order of spins or orbitals brings, so the crystal may be unstable against one.", "Another state ties with parallel spins, which are shown by convention.", "The lowest orders that were compared lie within 1 meV per magnetic atom of each other, so in this method the crystal would order only below about 10 K, if at all, unless other pairs of spins couple more strongly.", "Its volume ends 8% smaller than in the measured structure from which it began. The calculation leaves out thermal and zero-point expansion.", "Through its 2 N and 3 O, Cu shares corners with 3 V. Through its 4 O, V1 shares corners with 2 Cu and 2 V (V–O–V 136 to 160°). Through its 4 O, V2 shares corners with 1 Cu and 2 V (V–O–V 136 to 160°). That count leaves out C.", "The strongest bonds, judged by their lengths, form layers, and the shortest contact between those is H–O at 2.16 Å. Between atoms other than H it is C–O at 3.08 Å.", "The formation energy is relative to N₂ molecules, H₂ molecules, fcc Cu, bcc V, graphite and O₂ molecules.", "The magnetic order is undecided, since the lowest states are too close to rank with confidence.", "The gap depends on the order: in r²SCAN+rVV10 and on the same k-points, another state, with opposed spins and no net moment, has a gap that is 0.16 eV wider.", "The band gap is direct, at the zone-boundary point k = (0, 0.5, 0). Both edges of the gap belong to the minority spin. The valence bands are as high at the zone-boundary point k = (0.5, 0.5, 0), to within 0.01 eV. Here k is in the reciprocal axes of the conventional cell."]}, "run_times": {"relaxation_and_ground_state": ["The learned potential PET-OMat, first guess at the structure, which DFT may not use (58 atoms): 33 s on 4 vCPUs (AMD EPYC).", "r²SCAN+rVV10 single point, 25 runs: from 11 s (58 atoms, 18 k-points, light settings) to 40 s (116 atoms, 12 k-points, spin-polarised, light settings) on 16 vCPUs (AMD EPYC), summing to 11 min.", "r²SCAN+rVV10 relaxation, 5 runs (58 atoms, spin-polarised): from 24 s (18 k-points, 2 steps) to 1.9 min (75 k-points, 2 steps) on 16 vCPUs (AMD EPYC), summing to 5.0 min.", "r²SCAN+rVV10 single point with band energies, 3 runs (58 atoms, 75 k-points, spin-polarised): from 86 s (bands at 53 k-points) to 97 s (bands at 95 k-points) on 16 vCPUs (AMD EPYC), summing to 4.5 min.", "Together these used 5.4 vCPU-hours."]}}